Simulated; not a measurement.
{"formula": "SrLaCu2O5", "space_group": "P4/mmm", "property": "relaxed structure and formation energy", "method": {"name": "r²SCAN", "program": "dft", "known_error": "On oxides and halides in our tests, it missed measured formation enthalpies by 0.07 eV per atom and volumes by 1% on average. Its competing phases and elements may have used any of our builds. Put on one zero, their energies agreed within 0.13 meV per atom in nine of ten, but about one magnetic run in fifty ended in another state."}, "notes": ["A learned potential took the relaxation's first steps, and DFT finished it. No distortion of lower symmetry was looked for, except any that an order of spins or orbitals brings, so the crystal may be unstable against one.", "The hull is built from a list of measured and predicted phases of these elements, in the same method. Most of those were relaxed by a learned potential and then loosely by DFT, which in a few left the potential's cell as it was.", "In our tests the cohesive energies of 22 transition metals missed by 0.4 eV per atom on average, and a compound carries its elements' errors in proportion.", "A label such as O1 counts that element's sites, in the structure's order.", "The formation energy is relative to fcc Sr (ferromagnetic in r²SCAN, unlike the real metal; the moments lower that metal by about 8 meV per Sr atom), double hcp La, fcc Cu and O₂ molecules.", "Our list of phases has no other structure of this formula, so none was compared.", "Without a U, r²SCAN can turn an insulating oxide or halide with moments into a metal.", "r²SCAN can give a metal moments that are too large, or that the real one lacks, and can choose the wrong order."], "caution": "Some of these results are doubtful; see the notes after them.", "structure": {"cell": {"a": 3.88, "c": 7.574}, "sites": [["Sr", "1a", 0, 0, 0], ["La", "1b", 0, 0, 0.5], ["Cu", "2h", 0.5, 0.5, 0.2565], ["O", "1c", 0.5, 0.5, 0], ["O", "4i", 0, 0.5, 0.291]], "relaxed_in": "r²SCAN", "before_relaxation": {"source": "a calculated one from the Alexandria database", "space_group": "P4/mmm", "cell": {"a": 3.912, "c": 7.648}, "sites": [["Sr", "1a", 0, 0, 0], ["La", "1b", 0, 0, 0.5], ["Cu", "2h", 0.5, 0.5, 0.2565], ["O", "1c", 0.5, 0.5, 0], ["O", "4i", 0, 0.5, 0.2939]]}}, "values": {"formation_energy_eV_per_atom": -2.071, "energy_above_hull_meV_per_atom": 52, "cohesive_energy_eV_per_atom": 5.15, "band_gap_eV": 0.0, "states_at_fermi_level_per_eV_per_atom": 0.04, "unenhanced_sommerfeld_coefficient_mJ_per_K2_per_mol_of_atoms": 0.1, "density_g_per_cm3": 6.31, "volume_Å3_per_atom": 12.67, "magnetic_order": "antiferromagnetic", "kind_of_order_is_decided_in_this_method": true, "net_moment_μB_per_formula_unit": 0.0, "dimensions_of_bonding": 3, "is_polar": false, "nearest_neighbours_Å": {"Cu–O": 1.94, "La–O": 2.5, "Sr–O": 2.74}, "neighbours": {"Sr": "12 O (4 at 2.74 and 8 at 2.94 Å) [SrO₁₂ cuboctahedron]", "La": "8 O at 2.50 Å [LaO₈ cube]", "Cu": "5 O (1 at 1.94 and 4 at 1.96 Å) [CuO₅ square pyramid]", "O1": "2 Cu at 1.94 Å (180° apart) and 4 Sr at 2.74 Å", "O2": "2 Cu at 1.96 Å (165° apart), 2 La at 2.50 Å and 2 Sr at 2.94 Å"}, "shortest_distances_of_other_pairs_Å": {"La–Cu": 3.31, "Sr–Cu": 3.36, "Cu–Cu": 3.69, "Sr–La": 3.79, "Sr–Sr": 3.88, "La–La": 3.88}, "lowest_mixture_of_other_formulas": [{"formula": "LaCu2O4", "space_group": "C2/c", "share_of_atoms": 0.518, "formation_energy_eV_per_atom": -1.852, "structure_is_from": "the Materials Project"}, {"formula": "SrLaCuO4", "space_group": "I4mm", "share_of_atoms": 0.259, "formation_energy_eV_per_atom": -2.497, "structure_is_from": "the Materials Project"}, {"formula": "Sr2CuO3", "space_group": "Immm", "share_of_atoms": 0.222, "formation_energy_eV_per_atom": -2.317, "structure_is_from": "the Materials Project"}], "energy_above_that_mixture_meV_per_atom": 52}, "notes_on_the_results": {"notes": ["The states at the Fermi level are averaged over about 0.1 eV. Its bands overlap so little that this average may be what gives it most of them, so they and the Sommerfeld coefficient are only rough.", "Through its 12 O, Sr shares faces with 4 Sr, 2 La and 8 Cu, and corners with 4 Sr and 8 La. Through its 8 O, La shares faces with 2 Sr, edges with 4 La and 8 Cu, and corners with 8 Sr. Through its 5 O, Cu shares faces with 4 Sr, edges with 4 La, and corners with 5 Cu (Cu–O–Cu 165 to 180°).", "Any gap is under 0.05 eV, as the valence and conduction bands touch or nearly do. They are at most 0.01 eV apart."]}, "run_times": {"relaxation_and_ground_state": ["The learned potential PET-MAD, first guess at the structure, which DFT may not use (9 atoms): 9 s on 4 vCPUs (Intel Xeon).", "r²SCAN single point, 15 runs: from 11 s (9 atoms, 216 k-points, light settings) to 53 s (9 atoms, 810 k-points, spin-polarised) on 4 vCPUs (Intel Xeon), summing to 8.0 min.", "r²SCAN single point, 4 runs (18 atoms, spin-polarised): from 10 s (144 k-points, light settings) to 18 s (400 k-points) on 16 vCPUs (Intel Xeon), summing to 58 s.", "r²SCAN relaxation, 5 runs (spin-polarised, 5 steps): from 9 s (9 atoms, 384 k-points) to 25 s (18 atoms, 400 k-points) on 16 vCPUs, summing to 89 s.", "r²SCAN single point with band energies, 3 runs (18 atoms, 400 k-points, spin-polarised): from 9 s (bands at 17 k-points) to 65 s (bands at 349 k-points) on 16 vCPUs, summing to 1.9 min.", "Together these used 1.7 vCPU-hours."]}}